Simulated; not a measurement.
{"formula": "PbCoHBP2O9", "space_group": "P-1", "property": "orbital make-up of the electronic states", "method": {"name": "r²SCAN+U (U = 2.3 eV on Co), with Löwdin's projections of the states", "program": "our DFT code", "known_error": "In our tests on eleven compounds of Cr to Ni, VASP's U, which acts on other orbitals than our DFT code's, gave the d states 1 to 9 points more of the valence edge, in one made the lowest empty state another band's, and moved the d states' centre up by up to 0.4 eV and the anion's p down by up to 0.6 in the five where those were compared, while another choice of orbitals often changes a share by 10 to 60% of itself."}, "notes": ["Our DFT code projects the states on free atoms' orbitals, made orthogonal by Löwdin's method, and our own script averages over energy, so counts and shares are approximate.", "A shell's centre is the mean energy of the middle 80% of its filled states, over all its element's atoms, and its marks are the means around their 10% and 90% points. Its count includes its share of the bonds, so a formally empty shell has one too.", "What a shell has below the lowest energy that is counted, as in the 2s bands of N, O and F, is left out, so its count can be short.", "Energies are from the valence-band top, and states are counted down to −12 eV, or −17 for Pb 6s. A shell may have gaps between its marks, so its centre is a mean and needn't be a level. Weight in a distant band can pull a mark far out, and the centre too.", "The U lowers the filled states of the shell that it acts on and raises the empty ones, so these figures depend on its size.", "The shares of the highest filled and the lowest empty state are means over any states that are degenerate with them. Those within 0.3 eV can differ, since a flatter band nearby can outweigh that state.", "The rest of the states lies in shells that aren't named, such as most elements' outer s, or in no orbital, as between the atoms. Most metals' empty p shells aren't projected on, so their neighbours' counts and shares take in part of that weight.", "These states are calculated without spin–orbit coupling, which would split Pb 6p.", "The remaining notes are on the crystal's structure and ground state.", "In our tests on oxides, the gap in r²SCAN with a U missed measured ones by 0.5 eV on average, and was about as often too wide as too narrow.", "r²SCAN+U can choose the wrong magnetic order, or give one to a crystal that really has none."], "caution": "The crystal's structure or ground state is in some doubt; see the notes after the results.", "values": {"filled_shells": {"Pb 6s": {"electrons_per_atom": 1.9, "centre_eV": -5.57, "lower_mark_eV": -8.1, "upper_mark_eV": -1.3}, "Pb 6p": {"electrons_per_atom": 0.8, "centre_eV": -4.03, "lower_mark_eV": -6.8, "upper_mark_eV": -1.8}, "Co 3d": {"electrons_per_atom": 7.2, "centre_eV": -2.18, "lower_mark_eV": -5.2, "upper_mark_eV": -0.2}, "H 1s": {"electrons_per_atom": 0.3, "centre_eV": -7.35, "lower_mark_eV": -8.7, "upper_mark_eV": -4.1}, "B 2p": {"electrons_per_atom": 1.1, "centre_eV": -7.37, "lower_mark_eV": -9.8, "upper_mark_eV": -4.1}, "P 3p": {"electrons_per_atom": 1.1, "centre_eV": -6.08, "lower_mark_eV": -8.7, "upper_mark_eV": -3.3}, "O 2p": {"electrons_per_atom": 5.0, "centre_eV": -3.81, "lower_mark_eV": -7.9, "upper_mark_eV": -1.3}}, "shares_within_0.3_eV_of_the_valence_band_top_percent": {"Co 3d": 75, "O 2p": 22, "Pb 6s": 1, "Pb 6p": 1, "the rest": 1}, "shares_within_0.3_eV_of_the_conduction_band_bottom_percent": {"Co 3d": 95, "O 2p": 2, "Pb 6p": 1, "the rest": 2}, "shares_of_the_highest_filled_state_percent": {"Co 3d": 72, "O 2p": 26, "Pb 6s": 1, "the rest": 1}, "shares_of_the_lowest_empty_state_percent": {"Co 3d": 94, "O 2p": 2, "Pb 6p": 2, "the rest": 1}}, "structure": {"cell": {"a": 5.222, "b": 7.888, "c": 8.401, "alpha": 89.96, "beta": 79.35, "gamma": 87.74}, "sites": [["Pb", "2i", 0.2312, 0.3046, 0.0808], ["Co", "2i", 0.2311, 0.8016, 0.1977], ["H", "2i", 0.0227, 0.8333, 0.5006], ["B", "2i", 0.3749, 0.7457, 0.5453], ["P", "2i", 0.2724, 0.9352, 0.819], ["P", "2i", 0.3067, 0.4306, 0.7044], ["O", "2i", 0.0114, 0.0301, 0.1998], ["O", "2i", 0.0595, 0.3734, 0.8144], ["O", "2i", 0.1993, 0.815, 0.4429], ["O", "2i", 0.2346, 0.6082, 0.6425], ["O", "2i", 0.2782, 0.7898, 0.942], ["O", "2i", 0.377, 0.3117, 0.554], ["O", "2i", 0.4003, 0.093, 0.8659], ["O", "2i", 0.444, 0.8715, 0.656], ["O", "2i", 0.4708, 0.5676, 0.2006]], "relaxed_in": "r²SCAN+U (U = 2.3 eV on Co)", "starting_structure": "a measured one from the Crystallography Open Database"}, "ground_state": {"method": "r²SCAN+U", "program": "our DFT code", "energy_above_hull_meV_per_atom": 0, "magnetic_order": "antiferromagnetic"}, "notes_on_the_results": {"notes": ["The remaining notes are on the crystal's structure and ground state.", "The electrons with a U may settle in several states, and this is the lowest that a search found in this cell."]}, "run_times": {"this_property": ["Our DFT code, r²SCAN+U single point with density of states (30 atoms, 60 k-points, 539-point k-mesh for the density of states, spin-polarised): 6.8 min on 16 vCPUs (AMD EPYC)."]}}